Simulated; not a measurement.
{"formula": "YS", "space_group": "Fm-3m", "property": "the elastic constants, and the bulk, shear and Young's moduli", "method": {"name": "small strains, starting from the crystal as relaxed in LDA", "program": "our DFT code", "run_in": "LDA", "as_run": ["Our DFT code strained the relaxed crystal, in LDA."], "in_general": "The cell is strained slightly along each independent direction, its atoms are relaxed, and the elastic constants are read from the stresses, in the ground state's own method and magnetic order. The moduli are Hill's means for a dense polycrystal at 0 K. They say how a perfect crystal gives at first, and nothing of when it yields or breaks. Our DFT code, VASP or ABINIT gives the forces and stresses, and our own scripts fit the constants to them. Outside our DFT code they also relax the atoms, and they correct VASP's stress for its cutoff."}, "notes": ["Our DFT code strained the relaxed crystal, in LDA."], "caution": "Some of these results are doubtful; see the notes after them.", "structure": {"cell": {"a": 5.417}, "sites": [["Y", "4a", 0, 0, 0], ["S", "4b", 0.5, 0.5, 0.5]], "relaxed_in": "LDA", "starting_structure": "a measured one from the Crystallography Open Database"}, "values": {"bulk_modulus_in_GPa": 111, "shear_modulus_in_GPa": 51, "Young's_modulus_in_GPa": 132}, "notes_on_the_results": {"notes": ["Elastic constants in GPa (atoms relaxed under strains of about 2%): C₁₁ = 278, C₁₂ = 27.8, C₄₄ = 24.7.", "A polycrystal, by Hill's mean: bulk modulus 111 GPa, shear modulus 50.7 GPa, Young's modulus 132 GPa, Poisson's ratio 0.30. The crystal is so anisotropic that the mean is only a rough guide, since Reuss's and Voigt's bounds put the shear modulus between 36.4 and 64.9 GPa."]}, "run_times": {"this_calculation": ["Our DFT code, LDA relaxation in a fixed cell for the elastic constants, 2 runs (2 atoms, 21×21×21 k-mesh, 1 step): 2 to 5 s each on 16 vCPUs."]}}